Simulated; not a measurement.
{"material": "amorphous Sc₀.₉Ta₀.₁O₁.₃₇N₀.₁₅ on monolayer WSe₂", "family": "amorphous insulators on monolayer channels", "design": {"channel": "WSe2", "host": "Sc", "guest": "Ta", "share": 0.1, "nitrogen": 0.1}, "what": "one periodic stack of amorphous Sc₀.₉Ta₀.₁O₁.₃₇N₀.₁₅ and monolayer WSe₂, with two interfaces", "formula": "Sc45Ta5W12H8N8O72Se24", "method": "A stack is periodic, with one perfect trigonal prismatic sheet of 12 formula units between the two faces of a film of the insulator. The film was melted and quenched alone by the learned potential PET-MAD, with every mass set to 25 u, and four hydrogens on each face, which extra anions balance (two H₂O in an oxide). Restraints kept it within 21 Å, the anions apart, and each hydrogen on an anion near its face. That potential, with D3's dispersion, laid the sheet on the film and set the stack's height. Then r²SCAN+rVV10 relaxed its atoms for up to about eight steps at Γ, and r²SCAN at one other k-point lined up the sheet and the film's middle by the potentials at their atoms. The insulator's edges are medians over 6 cells of the glass alone, which PET-MAD quenched and r²SCAN relaxed. They are from PBE0 with 1/ε∞ of exact exchange, in one snapshot of PET-MAD's zero-point and 300 K vibrations. The sheet is cut from the 2H crystal, as r²SCAN+rVV10 relaxes that. Its edges are the free sheet's in HSE06, each moved as spin–orbit coupling moves r²SCAN's. The code is our DFT code, but for the crystal, the spin–orbit shifts and the glass's ε∞, which are VASP's.", "check_against_measurements": {"summary": "This method failed its check, against 20 barriers for holes by photoemission on MoS₂ and WS₂ of one or more layers. A change of insulator was 1.31 eV off (root mean square), where 0.5 was allowed and predicting no change gives 1.28. The values were 1.0 eV off, and the worst, one each of TiO₂ and ZnO, 2.5 eV. Three changes of channel on silica were 0.95 eV off, against 0.57. Six conduction edges by internal photoemission were from 0.4 eV too low to 1.4 eV too high. These figures are from before hydrogen was tethered to the anions in the melt. The channel's gap, which the barrier for electrons subtracts, is unchecked, as are the density, the permittivity and the bonds.", "properties": {}}, "caveats": ["The barriers rest on the dipoles of the film's faces, which the potential and the assumed amount of hydrogen set, and the standard errors leave that out. The potential feels no long-range field, and nothing keeps a film unpolarised. So a stack's barriers are for the film's middle, between faces whose own can differ by 2 eV. An insulator that is grown on a sheet may meet it quite differently, and its screening of the sheet's gap isn't included.", "A stack has a gap if r²SCAN gives it over 0.3 eV at its one k-point. The others are averaged in, and the mean is unsound if they are the majority.", "By our own rule, a cell is partly crystallised if its cations' strongest Bragg peak is over half a perfect crystal's. Glassy ones have 0.15 to 0.4 of it, and some lie between.", "The hybrid's gaps of these glasses can miss those of real films by about 2 eV either way. Silica's is 9.9 eV against a measured 8.9 (Afanas'ev and Stesmans, 2000).", "The quick quench leaves defects in some films, such as molecules of water, or silicon with under four anions."], "this_stack": {"electron_barrier_ev": 1.386, "hole_barrier_ev": 1.69, "r2scan_gap_at_one_k_point_ev": 2.266}, "mean_of_all_stacks": {"electron_barrier_ev": 1.68, "hole_barrier_ev": 1.401, "percent_with_a_gap": 100.0}, "partly_crystallised": false, "strongest_bragg_peak_of_the_cations": 0.221, "closest_pair_across_without_hydrogen": {"atoms": "Se–O", "angstrom": 2.88}, "hydrogens_on_no_anion": 0, "oxygens_with_two_or_more_hydrogens": 0, "quench_ps": 13.8, "structure_from_learned_potential": {"lattice_angstrom": [[11.424, 0.0, 0.0], [-5.712, 9.894, 0.0], [0.0, 0.0, 26.618]], "sites_fractional": [["W", 0.1677, 0.676, 0.0486], ["Se", 0.834, 0.3444, 0.9875], ["Se", 0.8338, 0.3422, 0.1115], ["W", 0.3341, 0.0087, 0.0482], ["Se", 0.0006, 0.6748, 0.9861], ["Se", 0.0021, 0.6771, 0.1116], ["W", 0.1678, 0.1751, 0.0484], ["Se", 0.834, 0.8424, 0.9858], ["Se", 0.8345, 0.8426, 0.1109], ["W", 0.3346, 0.5106, 0.0484], ["Se", 0.0009, 0.1759, 0.9867], ["Se", 0.0009, 0.1754, 0.1107], ["W", 0.5006, 0.8423, 0.0485], ["Se", 0.1669, 0.5089, 0.9861], ["Se", 0.1678, 0.5097, 0.1112], ["W", 0.5013, 0.3426, 0.0486], ["Se", 0.1673, 0.0087, 0.9857], ["Se", 0.1672, 0.0079, 0.1103], ["W", 0.6674, 0.6763, 0.0486], ["Se", 0.3345, 0.3427, 0.9862], ["Se", 0.3345, 0.3432, 0.1102], ["W", 0.8334, 0.0083, 0.0485], ["Se", 0.5014, 0.6765, 0.9858], ["Se", 0.5008, 0.6763, 0.1112], ["W", 0.6672, 0.1761, 0.0487], ["Se", 0.3345, 0.8421, 0.9858], ["Se", 0.3343, 0.8427, 0.111], ["W", 0.8349, 0.5105, 0.0496], ["Se", 0.5014, 0.1764, 0.9861], ["Se", 0.5001, 0.1754, 0.1109], ["W", 0.0006, 0.8415, 0.0483], ["Se", 0.6686, 0.5097, 0.9869], ["Se", 0.6666, 0.5094, 0.1115], ["W", 0.0009, 0.3434, 0.0489], ["Se", 0.6675, 0.0096, 0.9863], ["Se", 0.6674, 0.0091, 0.111], ["Sc", 0.3623, 0.361, 0.727], ["O", 0.0052, 0.9001, 0.6495], ["O", 0.8272, 0.0051, 0.4129], ["Sc", 0.8563, 0.2461, 0.6427], ["O", 0.8273, 0.2093, 0.8974], ["Sc", 0.0337, 0.7401, 0.5088], ["O", 0.2967, 0.2357, 0.3196], ["O", 0.5555, 0.5172, 0.4817], ["Sc", 0.7713, 0.1838, 0.8277], ["O", 0.4059, 0.9766, 0.6801], ["Sc", 0.0325, 0.5709, 0.6073], ["O", 0.8267, 0.2371, 0.403], ["O", 0.3384, 0.5757, 0.6216], ["Sc", 0.8532, 0.8627, 0.4558], ["Sc", 0.7014, 0.432, 0.6422], ["O", 0.7738, 0.3342, 0.6927], ["O", 0.03, 0.8867, 0.3932], ["O", 0.3339, 0.0381, 0.3961], ["O", 0.6707, 0.0882, 0.6594], ["Sc", 0.5854, 0.1542, 0.7106], ["O", 0.7115, 0.3372, 0.7918], ["Sc", 0.3736, 0.2436, 0.6254], ["O", 0.9042, 0.9934, 0.7209], ["Sc", 0.1754, 0.4527, 0.6821], ["O", 0.4936, 0.7347, 0.5242], ["Sc", 0.4938, 0.0386, 0.606], ["Sc", 0.6839, 0.9164, 0.6473], ["Sc", 0.9339, 0.0701, 0.5445], ["Sc", 0.201, 0.9205, 0.6578], ["O", 0.2117, 0.7433, 0.6363], ["Sc", 0.0518, 0.1099, 0.6584], ["Sc", 0.7525, 0.5265, 0.5196], ["O", 0.0848, 0.1568, 0.3816], ["O", 0.4335, 0.1608, 0.7642], ["Sc", 0.521, 0.5617, 0.6139], ["O", 0.3041, 0.67, 0.446], ["Sc", 0.6189, 0.5707, 0.3898], ["Sc", 0.6708, 0.0454, 0.38], ["O", 0.0748, 0.665, 0.4433], ["O", 0.0771, 0.5477, 0.7119], ["O", 0.4827, 0.8664, 0.3547], ["N", 0.5711, 0.1479, 0.3372], ["O", 0.8647, 0.06, 0.8134], ["Sc", 0.1227, 0.5234, 0.4755], ["N", 0.1826, 0.2173, 0.771], ["Sc", 0.4835, 0.9217, 0.8046], ["N", 0.6156, 0.3637, 0.4193], ["O", 0.2025, 0.1709, 0.2116], ["Ta", 0.0014, 0.1893, 0.7671], ["Sc", 0.3828, 0.963, 0.3365], ["Sc", 0.4113, 0.584, 0.4747], ["O", 0.3473, 0.2904, 0.4196], ["Sc", 0.2315, 0.0675, 0.7553], ["Sc", 0.3873, 0.7922, 0.6848], ["Sc", 0.2432, 0.3566, 0.3747], ["Sc", 0.9155, 0.7939, 0.7164], ["O", 0.355, 0.1465, 0.4925], ["O", 0.6446, 0.0508, 0.7645], ["O", 0.1391, 0.6401, 0.5414], ["O", 0.5274, 0.4688, 0.7735], ["O", 0.3256, 0.7915, 0.7609], ["O", 0.2433, 0.5064, 0.328], ["O", 0.4117, 0.9132, 0.5367], ["O", 0.513, 0.4303, 0.6675], ["O", 0.495, 0.8538, 0.6184], ["Sc", 0.1761, 0.0395, 0.5382], ["Sc", 0.9699, 0.1962, 0.4349], ["O", 0.0641, 0.4096, 0.6165], ["O", 0.6768, 0.5426, 0.5849], ["Sc", 0.5379, 0.255, 0.8263], ["N", 0.5702, 0.9983, 0.4527], ["Sc", 0.3477, 0.6802, 0.3737], ["O", 0.0236, 0.9842, 0.2917], ["O", 0.1262, 0.3904, 0.4245], ["Sc", 0.8966, 0.9529, 0.352], ["Sc", 0.3339, 0.7131, 0.57], ["Sc", 0.8564, 0.7473, 0.6046], ["O", 0.7631, 0.7648, 0.3872], ["O", 0.2478, 0.1151, 0.6836], ["N", 0.5607, 0.7947, 0.8176], ["O", 0.6658, 0.0888, 0.5574], ["O", 0.8746, 0.4425, 0.4808], ["O", 0.8768, 0.0735, 0.6181], ["O", 0.9187, 0.6044, 0.778], ["O", 0.996, 0.2505, 0.6973], ["O", 0.7725, 0.0112, 0.3182], ["O", 0.6321, 0.4532, 0.8628], ["O", 0.5753, 0.8084, 0.7118], ["O", 0.2893, 0.9987, 0.2767], ["Sc", 0.736, 0.9151, 0.7681], ["Sc", 0.8969, 0.4238, 0.7513], ["O", 0.542, 0.2274, 0.6385], ["O", 0.9221, 0.6325, 0.5677], ["O", 0.0469, 0.0699, 0.4781], ["O", 0.2502, 0.4883, 0.5192], ["Sc", 0.7857, 0.2792, 0.5273], ["O", 0.436, 0.5678, 0.3978], ["O", 0.2038, 0.7594, 0.3504], ["Sc", 0.1848, 0.0796, 0.4243], ["O", 0.8506, 0.6889, 0.4753], ["Ta", 0.201, 0.0955, 0.2748], ["O", 0.1787, 0.9132, 0.4825], ["O", 0.9834, 0.8849, 0.5485], ["N", 0.5452, 0.0915, 0.8546], ["O", 0.3003, 0.0427, 0.5948], ["Sc", 0.4838, 0.2715, 0.3566], ["O", 0.567, 0.4548, 0.3332], ["O", 0.8469, 0.6285, 0.6685], ["O", 0.8257, 0.375, 0.5945], ["O", 0.6899, 0.7575, 0.6223], ["Sc", 0.2183, 0.3775, 0.5812], ["O", 0.2338, 0.3163, 0.6591], ["O", 0.3415, 0.525, 0.7294], ["Ta", 0.0476, 0.7282, 0.3841], ["O", 0.9005, 0.5687, 0.363], ["Sc", 0.5221, 0.6461, 0.7621], ["O", 0.7606, 0.9201, 0.5103], ["O", 0.6174, 0.3177, 0.5202], ["Sc", 0.1237, 0.7065, 0.7577], ["Ta", 0.495, 0.3292, 0.4725], ["O", 0.396, 0.3828, 0.5732], ["N", 0.1153, 0.8672, 0.7351], ["Sc", 0.7229, 0.5464, 0.7962], ["N", 0.9622, 0.3204, 0.7937], ["O", 0.7452, 0.7279, 0.7665], ["O", 0.1254, 0.1628, 0.58], ["Sc", 0.3772, 0.986, 0.4678], ["Ta", 0.5944, 0.9336, 0.5129], ["Sc", 0.809, 0.3968, 0.4079], ["O", 0.9312, 0.2281, 0.5114], ["H", 0.625, 0.1789, 0.3042], ["H", 0.7435, 0.9981, 0.2843], ["H", 0.2668, 0.2378, 0.1888], ["H", 0.1635, 0.4913, 0.3109], ["H", 0.6548, 0.4737, 0.8978], ["H", 0.5843, 0.7807, 0.8532], ["H", 0.5438, 0.0805, 0.8927], ["H", 0.9216, 0.2445, 0.9004]]}, "structure_after_r2scan": {"lattice_angstrom": [[11.424, 0.0, 0.0], [-5.712, 9.894, 0.0], [0.0, 0.0, 26.618]], "sites_fractional": [["W", 0.172, 0.7303, 0.0418], ["Se", 0.8382, 0.3995, 0.9798], ["Se", 0.8389, 0.397, 0.1049], ["W", 0.339, 0.0636, 0.0411], ["Se", 0.0049, 0.7294, 0.979], ["Se", 0.0064, 0.7321, 0.1047], ["W", 0.1724, 0.2302, 0.0414], ["Se", 0.8381, 0.8972, 0.9786], ["Se", 0.8396, 0.8977, 0.1042], ["W", 0.3388, 0.5636, 0.0418], ["Se", 0.0057, 0.2305, 0.979], ["Se", 0.0059, 0.2303, 0.1043], ["W", 0.5054, 0.8968, 0.0422], ["Se", 0.1721, 0.5635, 0.9791], ["Se", 0.172, 0.5637, 0.1045], ["W", 0.5059, 0.3975, 0.0417], ["Se", 0.1723, 0.0637, 0.9783], ["Se", 0.1719, 0.0626, 0.1033], ["W", 0.6723, 0.7308, 0.0419], ["Se", 0.3394, 0.3975, 0.9789], ["Se", 0.3386, 0.3963, 0.1044], ["W", 0.8386, 0.064, 0.0415], ["Se", 0.5054, 0.7306, 0.9792], ["Se", 0.5054, 0.7301, 0.1048], ["W", 0.6726, 0.2307, 0.0418], ["Se", 0.3391, 0.8963, 0.979], ["Se", 0.3384, 0.8975, 0.1045], ["W", 0.839, 0.5648, 0.0427], ["Se", 0.5067, 0.2316, 0.9788], ["Se", 0.5049, 0.23, 0.1042], ["W", 0.0053, 0.8969, 0.0411], ["Se", 0.6731, 0.5649, 0.9793], ["Se", 0.6715, 0.5641, 0.1049], ["W", 0.0051, 0.3971, 0.0418], ["Se", 0.6711, 0.0629, 0.9794], ["Se", 0.6725, 0.064, 0.1046], ["Sc", 0.3627, 0.3331, 0.7295], ["O", 0.0006, 0.8885, 0.6495], ["O", 0.833, 0.9944, 0.4156], ["Sc", 0.853, 0.2289, 0.642], ["O", 0.8175, 0.2325, 0.8952], ["Sc", 0.0355, 0.7268, 0.512], ["O", 0.3003, 0.2237, 0.3226], ["O", 0.5546, 0.5058, 0.4832], ["Sc", 0.757, 0.16, 0.8276], ["O", 0.4016, 0.9636, 0.683], ["Sc", 0.0319, 0.5531, 0.61], ["O", 0.8315, 0.2261, 0.407], ["O", 0.3376, 0.5599, 0.6249], ["Sc", 0.8586, 0.851, 0.4586], ["Sc", 0.6989, 0.4166, 0.6429], ["O", 0.7743, 0.3215, 0.6907], ["O", 0.033, 0.8766, 0.3962], ["O", 0.3399, 0.0277, 0.3989], ["O", 0.6689, 0.0728, 0.6636], ["Sc", 0.5873, 0.1451, 0.7144], ["O", 0.6965, 0.2902, 0.7854], ["Sc", 0.3711, 0.227, 0.6267], ["O", 0.8808, 0.9719, 0.7208], ["Sc", 0.172, 0.4302, 0.6861], ["O", 0.4964, 0.721, 0.5279], ["Sc", 0.4937, 0.0247, 0.6094], ["Sc", 0.6854, 0.9025, 0.6529], ["Sc", 0.9339, 0.0563, 0.5467], ["Sc", 0.1972, 0.9047, 0.6582], ["O", 0.2096, 0.7285, 0.6395], ["Sc", 0.0526, 0.097, 0.6589], ["Sc", 0.7568, 0.5105, 0.5217], ["O", 0.0896, 0.1479, 0.384], ["O", 0.4265, 0.1717, 0.7587], ["Sc", 0.5204, 0.5478, 0.6161], ["O", 0.3061, 0.6618, 0.4488], ["Sc", 0.6223, 0.5593, 0.3948], ["Sc", 0.6749, 0.0338, 0.3836], ["O", 0.0742, 0.6522, 0.4453], ["O", 0.069, 0.5262, 0.711], ["O", 0.4862, 0.8578, 0.3586], ["N", 0.5775, 0.1395, 0.3408], ["O", 0.8486, 0.0358, 0.8159], ["Sc", 0.1248, 0.5134, 0.4779], ["N", 0.165, 0.1863, 0.7704], ["Sc", 0.4657, 0.8933, 0.8079], ["N", 0.6186, 0.3522, 0.4234], ["O", 0.2139, 0.1664, 0.2132], ["Ta", 0.9855, 0.1591, 0.7669], ["Sc", 0.3881, 0.9543, 0.3385], ["Sc", 0.412, 0.573, 0.4772], ["O", 0.3513, 0.2796, 0.4219], ["Sc", 0.2242, 0.0459, 0.7561], ["Sc", 0.3841, 0.7805, 0.687], ["Sc", 0.249, 0.3479, 0.377], ["Sc", 0.9063, 0.7853, 0.7148], ["O", 0.3538, 0.1332, 0.4942], ["O", 0.6254, 0.019, 0.7672], ["O", 0.1396, 0.6276, 0.5442], ["O", 0.5262, 0.448, 0.7787], ["O", 0.3131, 0.7704, 0.7622], ["O", 0.2479, 0.4966, 0.3303], ["O", 0.414, 0.8997, 0.5394], ["O", 0.5114, 0.4149, 0.6695], ["O", 0.4951, 0.8407, 0.6216], ["Sc", 0.1769, 0.0269, 0.5391], ["Sc", 0.9756, 0.1856, 0.4378], ["O", 0.0632, 0.3917, 0.6181], ["O", 0.677, 0.5308, 0.5862], ["Sc", 0.5318, 0.2475, 0.8221], ["N", 0.5764, 0.9883, 0.457], ["Sc", 0.3506, 0.6705, 0.3762], ["O", 0.029, 0.9767, 0.294], ["O", 0.1356, 0.3807, 0.429], ["Sc", 0.9001, 0.9419, 0.3543], ["Sc", 0.3343, 0.6966, 0.5724], ["Sc", 0.8522, 0.733, 0.6049], ["O", 0.767, 0.754, 0.3905], ["O", 0.2412, 0.0967, 0.684], ["N", 0.544, 0.7659, 0.8211], ["O", 0.6692, 0.0758, 0.5618], ["O", 0.8754, 0.4298, 0.483], ["O", 0.8741, 0.0574, 0.6192], ["O", 0.9137, 0.5752, 0.7824], ["O", 0.9922, 0.2307, 0.6975], ["O", 0.7741, 0.9989, 0.3216], ["O", 0.6525, 0.4343, 0.8624], ["O", 0.5647, 0.7828, 0.7149], ["O", 0.2934, 0.9891, 0.2792], ["Sc", 0.7187, 0.8895, 0.7721], ["Sc", 0.8912, 0.4005, 0.7513], ["O", 0.5406, 0.2127, 0.6404], ["O", 0.9234, 0.6193, 0.5711], ["O", 0.0514, 0.0593, 0.4802], ["O", 0.2537, 0.4842, 0.5237], ["Sc", 0.7832, 0.2613, 0.5271], ["O", 0.4382, 0.5585, 0.4007], ["O", 0.2063, 0.7486, 0.3534], ["Sc", 0.1892, 0.0693, 0.4258], ["O", 0.8507, 0.6731, 0.4774], ["Ta", 0.206, 0.0865, 0.2768], ["O", 0.1817, 0.8989, 0.4848], ["O", 0.9831, 0.8704, 0.5486], ["N", 0.5164, 0.0706, 0.8513], ["O", 0.2995, 0.0276, 0.5961], ["Sc", 0.4887, 0.2623, 0.3597], ["O", 0.5691, 0.4457, 0.3373], ["O", 0.839, 0.6158, 0.6712], ["O", 0.8256, 0.3611, 0.5938], ["O", 0.6875, 0.7438, 0.6253], ["Sc", 0.2173, 0.3647, 0.5836], ["O", 0.2339, 0.2997, 0.6605], ["O", 0.3324, 0.4936, 0.7346], ["Ta", 0.0493, 0.7171, 0.3863], ["O", 0.9027, 0.558, 0.3649], ["Sc", 0.5096, 0.6201, 0.7649], ["O", 0.762, 0.9063, 0.5127], ["O", 0.6165, 0.3028, 0.523], ["Sc", 0.1118, 0.6849, 0.7563], ["Ta", 0.4955, 0.3175, 0.4759], ["O", 0.3957, 0.3682, 0.5747], ["N", 0.1029, 0.8473, 0.735], ["Sc", 0.727, 0.5415, 0.7966], ["N", 0.95, 0.2924, 0.793], ["O", 0.7398, 0.7117, 0.7691], ["O", 0.125, 0.1482, 0.5822], ["Sc", 0.3795, 0.9719, 0.4701], ["Ta", 0.596, 0.9203, 0.5172], ["Sc", 0.8107, 0.3845, 0.4094], ["O", 0.9335, 0.2149, 0.5137], ["H", 0.6343, 0.1717, 0.3085], ["H", 0.7423, 0.9856, 0.2876], ["H", 0.2875, 0.2415, 0.1963], ["H", 0.1776, 0.4837, 0.3074], ["H", 0.7111, 0.4316, 0.8882], ["H", 0.5678, 0.7499, 0.8565], ["H", 0.497, 0.0622, 0.8891], ["H", 0.914, 0.2939, 0.8941]]}, "definitions": "The barrier for holes is the channel's valence edge less the insulator's, and that for electrons is the insulator's conduction edge less the channel's. By our own rule, the glass's valence edge passes over one filled level for every 20 anions, which in oxides usually puts it 0.2 to 0.7 eV under the highest, and with nitrogen can put it further. Its conduction edge passes over up to as many empty levels that are spread over fewer than ten atoms.", "run_times": ["r²SCAN and HSE06 on the channel in our DFT code, 2 runs (3 to 12 atoms): 24 to 45 s each on 16 vCPUs (AMD EPYC, Intel Xeon).", "melt, quench and vibrations of the glass with PET-MAD, 6 runs (106 atoms): 2,129 to 2,845 s each on 4 vCPUs (AMD EPYC).", "r²SCAN relaxation of the glass in our DFT code, 6 runs (106 atoms): 129 to 452 s each on 16 vCPUs (AMD EPYC).", "levels of the glass in our DFT code, once with HSE06 and twice with dielectric-dependent PBE0, 6 runs (106 atoms): 219 to 296 s each on 16 vCPUs (AMD EPYC).", "melt and quench of the film with PET-MAD, 16 runs (138 atoms): 1,621 to 3,573 s each on 4 vCPUs (AMD EPYC).", "relaxation of the sheet on the film with PET-MAD and D3, 16 runs (174 atoms): 411 to 830 s each on 4 vCPUs (AMD EPYC).", "r²SCAN+rVV10 relaxation of the stack in our DFT code, 16 runs (174 atoms): 95 to 420 s each on 16 vCPUs (AMD EPYC, Intel Xeon)."]}